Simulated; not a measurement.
{"formula": "C2H8N4O3", "space_group": "P2_1/c", "property": "band gap", "method": {"name": "HSE06, without phonons or spin–orbit coupling, but for the values that name the coupling", "program": "dft", "known_error": "In our tests on crystals of molecules or rare-gas atoms, HSE06's gap was 2 to 4.6 eV narrower than our G₀W₀'s and 3.8 narrower than one measured band gap, though 0.3 above one edge of absorption."}, "notes": ["HSE06's band edges were sought on its k-mesh, at points where the ground state's bands lie at or near their edges, and where its own levels pointed to a narrower gap. So a place that symmetry doesn't fix is usually taken from those bands, and is only rough.", "Coordinates of k are in the reciprocal axes of the conventional cell."], "values": {"band_gap_eV": 6.93, "gap_type": "indirect", "valence_top_at": "near k = (0, 0.41, 0)", "conduction_bottom_at": "zone-boundary point k = (0.5, 0, 0)", "least_direct_gap_eV": 6.99, "least_direct_gap_at": "near k = (0.1, 0, 0.46)", "band_gap_with_spin_orbit_eV": 6.93}, "structure": {"cell": {"a": 8.885, "b": 4.858, "c": 12.971, "beta": 91.72}, "sites": [["C", "4e", 0.1833, -0.0185, 0.2313], ["C", "4e", 0.2406, 0.0238, 0.4825], ["H", "4e", 0.0633, 0.2351, 0.4183], ["H", "4e", 0.0643, 0.7887, 0.8224], ["H", "4e", 0.1265, 0.1532, 0.0417], ["H", "4e", 0.3244, 0.1314, 0.6233], ["H", "4e", 0.3336, 0.6943, 0.4034], ["H", "4e", 0.4124, 0.6557, 0.0679], ["H", "4e", 0.3958, 0.1968, 0.8237], ["H", "4e", 0.4617, 0.508, 0.6687], ["O", "4e", 0.0882, 0.5451, 0.6579], ["O", "4e", 0.3036, 0.1223, 0.2283], ["O", "4e", 0.4553, 0.0793, 0.8716], ["N", "4e", 0.1377, 0.2208, 0.479], ["N", "4e", 0.1494, 0.647, 0.8224], ["N", "4e", 0.2511, 0.6561, 0.9042], ["N", "4e", 0.3371, 0.4976, 0.062]], "relaxed_in": "r²SCAN+rVV10", "starting_structure": "a measured one from the Crystallography Open Database"}, "ground_state": {"method": "r²SCAN+rVV10", "program": "dft", "energy_above_hull_meV_per_atom": 78, "band_gap_eV": 5.77, "magnetic_order": "none"}, "notes_on_the_results": {"notes": ["Spin–orbit coupling doesn't change the gap in r²SCAN on this structure, and so is taken not to change HSE06's."]}, "run_times": {"this_property": ["HSE06 single point with band energies (68 atoms, 12 k-points, bands at 9 k-points): 34 s on 16 vCPUs (Intel Xeon).", "r²SCAN single point, 2 runs (68 atoms): 7 s (24 k-points) and 15 s (72 k-points) on 16 vCPUs (Intel Xeon).", "r²SCAN single point with band energies, 3 runs (68 atoms, 24 k-points): from 10 s (bands at 24 k-points) to 22 s (bands at 56 k-points) on 16 vCPUs, summing to 52 s.", "r²SCAN+SOC single point with band energies (68 atoms, 24 k-points, with a search for the band edges over many further k-points): 50 s on 16 vCPUs (AMD EPYC).", "Together these used 42 vCPU-minutes.", "Of these, the runs added for a study of the band edges with spin–orbit coupling (methods run: r²SCAN, r²SCAN+SOC) used 33 vCPU-minutes.", "A calculation may also rest on runs that weren't added for it."]}}